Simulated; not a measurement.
{"material": "amorphous Si₆₁H₁₆B₁₅O₈ at 2.380 g/cm³", "family": "covalent amorphous films", "design": {"base": "Si", "second": "O", "second_percent": 8, "third": "H", "third_percent": 16, "fourth": "B", "fourth_percent": 15, "packing": 104}, "nominal_atomic_percent": {"B": 15.0, "H": 16.0, "O": 8.0, "Si": 61.0}, "method": "Learned potentials (NEPs) cooled 6 melts of about 113 atoms (starting temperature 2200 to 2800 K) at 5.4 to 97 K/ps, at the design's density. Of several coolings of each, the amorphous one of lowest energy was annealed by the learned potential PET-MAD. The amorphous ones were 6 from NEP89. r²SCAN+rVV10 then relaxed each glass's atoms at 0 K. Springs hindered gas molecules from forming while it was hot, and O from bonding to C or H. The density is an input. So fast a quench leaves far more dangling bonds than a real film has, and the composition may really crystallise or unmix. VASP then calculated the cells in r²SCAN+rVV10 at one k-point, without spin. A cell counts as relaxed if no force is over 0.15 eV/Å. A learned potential proposes how the ions follow a strain or a field, and directions in which it slides are pinned. That can leave one cell's modulus a fifth too high. The moduli are Voigt's averages, an upper bound. Neighbours are counted within 0.4 Å of the sum of their covalent radii but not across four-membered rings, and their means are over the atoms other than hydrogen. The mean bond length averages each kind of bond's median, and leaves out bonds to hydrogen. The formation energy is from the elements' crystals and molecules, whose runs had their own cutoff and k-meshes, with no correction. The electrons' responses are plain r²SCAN's. The spectrum is of independent electrons on a finer mesh, with the empty bands raised by HSE06's shift. The index is at 633 nm, from ε∞ in a finite field, with that spectrum's dispersion. A defect's absorption can pull a cell's index below √ε∞.", "check_against_measurements": {"summary": "Against measurements on deposited films, at their measured densities, this method's mean error, and its root-mean-square error in a change, were: Young's modulus 15% high and 31% (9 cases, and 4 with no value); index 31% high and 76% (10 cases, and 7 with no value); dielectric constant κ 4% low and 23% (13 cases, and 1 with no value). Over amorphous materials of all sorts, they were 1% high and 2% for 50 bond lengths, and 1% high and 13% for 53 coordination numbers. The index did no better than predicting no change. No formation energy or thermal conductivity was compared.", "properties": {"Young's modulus": {"bar": "missed, with an error in a change of 31%, against a bar of 22% and 143% for predicting no change", "least_change_taken_as_resolved": "37%"}, "dielectric constant κ": {"bar": "missed, with an error in a change of 23%, against a bar of 15% and 40% for predicting no change", "least_change_taken_as_resolved": "27%"}, "mean bond length": {"bar": "missed, with an error in a change of 2.7% among films, against a bar of 2% and 22% for predicting no change", "least_change_taken_as_resolved": "4%"}, "mean coordination number": {"bar": "missed, with an error in a change of 13% (15% among films), against a bar of 10% and 69% for predicting no change", "least_change_taken_as_resolved": "17%"}}, "failed": {"refractive index": "an error in a change of 76%, against a bar of 3.5% and 18% for predicting no change"}}, "density_g_per_cm3": {"mean": 2.38, "standard_error": 0.0, "cells": 6}, "youngs_modulus_gpa": {"mean": 116.033, "standard_error": 1.639, "cells": 6}, "mean_coordination": {"mean": 4.023, "standard_error": 0.015, "cells": 6}, "mean_bond_length_angstrom": {"mean": 2.158, "standard_error": 0.007, "cells": 6}, "formation_energy_ev_per_atom": {"mean": -0.073, "standard_error": 0.006, "cells": 6}, "pressure_gpa": {"mean": 3.546, "standard_error": 0.552, "cells": 6}, "reuss_lower_bound_on_youngs_modulus_gpa": 112.812, "neighbours": {"B": {"B": {"number": 1.804, "median_distance_angstrom": 1.753}, "H": {"number": 0.647, "median_distance_angstrom": 1.206}, "O": {"number": 0.206, "median_distance_angstrom": 1.38}, "Si": {"number": 1.98, "median_distance_angstrom": 2.034}}, "H": {"B": {"number": 0.611, "median_distance_angstrom": 1.206}, "Si": {"number": 0.472, "median_distance_angstrom": 1.49}}, "O": {"B": {"number": 0.389, "median_distance_angstrom": 1.38}, "Si": {"number": 1.667, "median_distance_angstrom": 1.636}}, "Si": {"B": {"number": 0.489, "median_distance_angstrom": 2.034}, "H": {"number": 0.123, "median_distance_angstrom": 1.49}, "O": {"number": 0.218, "median_distance_angstrom": 1.636}, "Si": {"number": 3.298, "median_distance_angstrom": 2.343}}}, "notes_on_the_results": {"remarks": ["Cell 1 gave no response to a field. Its gap in r²SCAN is under 0.25 eV, which is too narrow for a finite field.", "Cell 2 gave no response to a field. Its gap in r²SCAN is under 0.25 eV, which is too narrow for a finite field.", "Cell 4 gave no response to a field. Its ε∞ was very uneven or far too large, as a level in the gap can make it, and is left out.", "HSE06's highest filled and lowest empty levels at Γ, which may be a defect's, lie 0.24, 0.28, 1.00, 0.74 eV apart in the cells. It puts the six levels on each side of the gap 0.36 eV further apart, on average, than r²SCAN does."]}, "run_times": ["melt and quenches on learned NEPs in LAMMPS, and an anneal on PET-MAD-S 1.6, 6 runs (110 to 115 atoms): 3,017 to 5,046 s each on 4 vCPUs (AMD EPYC, Intel Xeon).", "r²SCAN+rVV10 relaxation in VASP, 6 runs (110 to 115 atoms): 624 to 1,334 s each on 16 vCPUs (AMD EPYC, Intel Xeon).", "r²SCAN response to a field in VASP, with no result, 2 runs: 68 to 71 s each on 16 vCPUs (Intel Xeon).", "r²SCAN+rVV10 elastic constants in VASP, 6 runs (110 to 115 atoms): 814 to 2,216 s each on 16 vCPUs (Intel Xeon).", "HSE06 levels in VASP, 4 runs (111 to 115 atoms): 81 to 116 s each on 16 vCPUs (AMD EPYC, Intel Xeon).", "r²SCAN optical spectrum in VASP, 4 runs (111 to 115 atoms): 496 to 1,134 s each on 16 vCPUs (AMD EPYC, Intel Xeon).", "r²SCAN response to a field in VASP, 2 runs (111 to 115 atoms): 1,021 to 1,461 s each on 16 vCPUs (Intel Xeon).", "r²SCAN+rVV10 force constants in VASP, 2 runs (111 to 115 atoms): 413 to 813 s each on 16 vCPUs (AMD EPYC, Intel Xeon)."]}